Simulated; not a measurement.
{"material": "amorphous Sc₀.₈Al₀.₂O₁.₅ on Si", "family": "amorphous insulators on silicon, germanium and other cubic channels", "design": {"channel": "Si", "host": "Sc", "guest": "Al", "share": 0.2, "nitrogen": 0}, "what": "one periodic stack of amorphous Sc₀.₈Al₀.₂O₁.₅ and Si(001), with two interfaces", "formula": "Al10Sc40O91Si88", "method": "A stack is periodic, with two abrupt interfaces on Si(001), and has no native oxide, interlayer, hydrogen or fixed charge. The insulator has just enough extra anions to take the electrons of the faces' cut bonds. The insulator was melted and quenched between the faces by the learned potential PET-MAD, with every mass set to 25 u, under restraints that keep the channel whole, its back bonds free of anions, the anions apart and the film unpolarised. Then r²SCAN relaxed it for up to about eight steps at one k-point, with the channel's inner planes held, and lined up the two sides by the potentials at their atoms. The insulator's edges are medians over 6 cells of the glass alone, which PET-MAD quenched and r²SCAN relaxed. They are from PBE0 with 1/ε∞ of exact exchange, in one snapshot of PET-MAD's zero-point and 300 K vibrations. The channel's edges are HSE06's at r²SCAN's lattice, with the valence edge raised as spin–orbit coupling raises r²SCAN's. The code is our DFT code, but for the channel's lattice and spin–orbit shift and the glass's ε∞, which are VASP's.", "check_against_measurements": {"summary": "This method failed its check, against internal photoemission from one group on 12 channels and photoemission from seven groups on silicon. Between channels, a change in the insulator's conduction edge over the channel's valence edge was 0.68 eV off (root mean square), where 0.5 was allowed and predicting no change gives 0.70. A change of insulator was 0.69 eV off for electrons, against 0.64, and 0.87 for holes, against 0.92. Without silica, both were about twice as far off as predicting no change. Against internal photoemission, the conduction edges of insulators other than silica lay 0.5 eV too low on silicon, on average, and 0.5 eV too high on germanium. Barriers for holes were 0.7 eV too high on average, and Al₂O₃'s and HfO₂'s on silicon 0.9 to 2.3 eV too high. Nine of the alloy channels weren't compared, SiGe among them. The channel's gap, which the barrier for electrons subtracts, is unchecked, as are the density, the permittivity and the bonds.", "properties": {}}, "caveats": ["The potential feels no long-range field, and it sets where the ions near the interface end up, and so the interface's dipole. Melting eight pairs again in r²SCAN moved their mean barriers by up to 0.7 eV, and the standard errors leave that out.", "A stack has a gap if r²SCAN gives it over 0.3 eV at its one k-point. The others are averaged in, and the mean is unsound if they are the majority.", "By our own rule, a cell is partly crystallised if its cations' strongest Bragg peak is over half a perfect crystal's. Glassy ones have 0.15 to 0.4 of it, and some lie between.", "The hybrid's gaps of these glasses can miss those of real films by about 2 eV either way. Silica's is 9.9 eV against a measured 8.9 (Afanas'ev and Stesmans, 2000)."], "against_photoemission": "This very pair wasn't compared. In the check's Sc₂O₃ on Si, the insulator's conduction edge over the channel's valence edge is 0.33 eV below one group's measured value, and the barrier for holes is 0.51 eV above what follows from that group's gap of the insulator. This design may miss by another amount.", "this_stack": {"electron_barrier_ev": 1.534, "hole_barrier_ev": 3.386, "r2scan_gap_at_one_k_point_ev": 1.248}, "mean_of_all_stacks": {"electron_barrier_ev": 1.473, "hole_barrier_ev": 3.447, "percent_with_a_gap": 100.0}, "partly_crystallised": false, "strongest_bragg_peak_of_the_cations": 0.268, "mean_atom_of_the_channel_faces": {"bonds_to_insulator_anions": 2.0, "bonds_to_insulator_cations": 0.0, "bonds_along_the_face": 0.0, "share_with_under_four_bonds": 0.0}, "largest_force_left_ev_angstrom": 0.048, "quench_ps": 13.8, "structure_from_learned_potential": {"lattice_angstrom": [[10.88, 0.0, 0.0], [0.0, 10.88, 0.0], [0.0, 0.0, 31.481]], "sites_fractional": [["Si", 0.022, 0.0263, 0.4364], ["Si", 0.2368, 0.2262, 0.4262], ["Si", 0.971, 0.4879, 0.4335], ["Si", 0.2585, 0.7788, 0.4366], ["Si", 0.4738, 0.9819, 0.4363], ["Si", 0.7552, 0.2858, 0.4357], ["Si", 0.5182, 0.5135, 0.4307], ["Si", 0.7313, 0.7171, 0.4327], ["Si", 0.1201, 0.3781, 0.3911], ["Si", 0.3756, 0.1143, 0.3863], ["Si", 0.122, 0.8816, 0.3902], ["Si", 0.3686, 0.63, 0.3934], ["Si", 0.6231, 0.3775, 0.3861], ["Si", 0.8665, 0.1286, 0.3959], ["Si", 0.6205, 0.8705, 0.394], ["Si", 0.8688, 0.6196, 0.3861], ["Si", 0.9954, 0.2481, 0.3481], ["Si", 0.2468, 0.9963, 0.344], ["Si", 0.9989, 0.7511, 0.3468], ["Si", 0.2491, 0.5013, 0.3479], ["Si", 0.4983, 0.2475, 0.3454], ["Si", 0.748, 0.9984, 0.3499], ["Si", 0.4976, 0.7494, 0.3477], ["Si", 0.7481, 0.4978, 0.3429], ["Si", 0.125, 0.125, 0.3024], ["Si", 0.375, 0.375, 0.3024], ["Si", 0.125, 0.625, 0.3024], ["Si", 0.375, 0.875, 0.3024], ["Si", 0.625, 0.125, 0.3024], ["Si", 0.875, 0.375, 0.3024], ["Si", 0.625, 0.625, 0.3024], ["Si", 0.875, 0.875, 0.3024], ["Si", 0.0, 0.0, 0.2592], ["Si", 0.25, 0.25, 0.2592], ["Si", 0.0, 0.5, 0.2592], ["Si", 0.25, 0.75, 0.2592], ["Si", 0.5, 0.0, 0.2592], ["Si", 0.75, 0.25, 0.2592], ["Si", 0.5, 0.5, 0.2592], ["Si", 0.75, 0.75, 0.2592], ["Si", 0.125, 0.375, 0.216], ["Si", 0.375, 0.125, 0.216], ["Si", 0.125, 0.875, 0.216], ["Si", 0.375, 0.625, 0.216], ["Si", 0.625, 0.375, 0.216], ["Si", 0.875, 0.125, 0.216], ["Si", 0.625, 0.875, 0.216], ["Si", 0.875, 0.625, 0.216], ["Si", 0.0, 0.25, 0.1728], ["Si", 0.25, 0.0, 0.1728], ["Si", 0.0, 0.75, 0.1728], ["Si", 0.25, 0.5, 0.1728], ["Si", 0.5, 0.25, 0.1728], ["Si", 0.75, 0.0, 0.1728], ["Si", 0.5, 0.75, 0.1728], ["Si", 0.75, 0.5, 0.1728], ["Si", 0.125, 0.125, 0.1296], ["Si", 0.375, 0.375, 0.1296], ["Si", 0.125, 0.625, 0.1296], ["Si", 0.375, 0.875, 0.1296], ["Si", 0.625, 0.125, 0.1296], ["Si", 0.875, 0.375, 0.1296], ["Si", 0.625, 0.625, 0.1296], ["Si", 0.875, 0.875, 0.1296], ["Si", 0.0049, 0.9971, 0.0859], ["Si", 0.2495, 0.2498, 0.0877], ["Si", 0.0, 0.5001, 0.0833], ["Si", 0.2525, 0.7498, 0.085], ["Si", 0.5043, 0.9985, 0.0843], ["Si", 0.7524, 0.2482, 0.0841], ["Si", 0.5023, 0.4996, 0.0864], ["Si", 0.7572, 0.7462, 0.0847], ["Si", 0.1269, 0.3682, 0.0423], ["Si", 0.3773, 0.1323, 0.0442], ["Si", 0.1377, 0.8812, 0.0406], ["Si", 0.3779, 0.6232, 0.0423], ["Si", 0.6272, 0.3784, 0.0414], ["Si", 0.884, 0.1215, 0.0416], ["Si", 0.6385, 0.8749, 0.0407], ["Si", 0.8861, 0.6309, 0.0361], ["Si", 0.0245, 0.2257, 0.9964], ["Si", 0.2432, 0.0323, 0.9974], ["Si", 0.0096, 0.7772, 0.9921], ["Si", 0.2692, 0.4754, 0.0008], ["Si", 0.4783, 0.2732, 0.9997], ["Si", 0.7916, 0.9737, 0.9969], ["Si", 0.5234, 0.7336, 0.0006], ["Si", 0.729, 0.5248, 0.9973], ["O", 0.2494, 0.9971, 0.7524], ["Sc", 0.6659, 0.4616, 0.7059], ["O", 0.9896, 0.5813, 0.7015], ["Sc", 0.6017, 0.517, 0.5191], ["O", 0.8223, 0.362, 0.6988], ["O", 0.3238, 0.2293, 0.5481], ["Al", 0.5691, 0.3681, 0.6137], ["Sc", 0.8847, 0.6446, 0.7598], ["O", 0.0011, 0.0355, 0.7643], ["O", 0.6189, 0.6248, 0.9811], ["O", 0.3891, 0.5624, 0.9016], ["O", 0.8392, 0.2105, 0.7993], ["O", 0.3179, 0.5948, 0.554], ["O", 0.6295, 0.6096, 0.4502], ["O", 0.5731, 0.7551, 0.8637], ["O", 0.3468, 0.258, 0.7142], ["Sc", 0.4727, 0.2373, 0.5094], ["O", 0.1975, 0.5357, 0.9616], ["Al", 0.9655, 0.4181, 0.717], ["Sc", 0.6134, 0.9879, 0.5402], ["O", 0.5979, 0.2755, 0.6621], ["Al", 0.2595, 0.8765, 0.8423], ["Sc", 0.1637, 0.2249, 0.5157], ["O", 0.5201, 0.052, 0.4787], ["Sc", 0.222, 0.6428, 0.913], ["O", 0.4341, 0.5479, 0.8028], ["O", 0.232, 0.5594, 0.6687], ["O", 0.7625, 0.477, 0.9503], ["O", 0.6852, 0.969, 0.7835], ["O", 0.1441, 0.5874, 0.8565], ["O", 0.6271, 0.8905, 0.5939], ["O", 0.1412, 0.0847, 0.5596], ["O", 0.0282, 0.7066, 0.7953], ["O", 0.9018, 0.8797, 0.9779], ["O", 0.9369, 0.4593, 0.7704], ["Sc", 0.4099, 0.598, 0.6607], ["O", 0.8155, 0.0975, 0.6953], ["Al", 0.411, 0.727, 0.5627], ["Sc", 0.7857, 0.2696, 0.5357], ["Sc", 0.9838, 0.1025, 0.8224], ["O", 0.4261, 0.2477, 0.878], ["Sc", 0.2636, 0.9266, 0.6944], ["O", 0.5622, 0.6795, 0.5435], ["Sc", 0.9465, 0.6056, 0.8525], ["O", 0.9062, 0.8587, 0.5514], ["Sc", 0.0938, 0.8784, 0.7697], ["O", 0.2038, 0.3082, 0.6199], ["O", 0.1216, 0.0513, 0.6844], ["Sc", 0.4648, 0.3695, 0.7589], ["Sc", 0.5176, 0.8862, 0.6485], ["O", 0.5305, 0.2048, 0.9584], ["O", 0.6745, 0.7782, 0.6649], ["O", 0.368, 0.8783, 0.4483], ["O", 0.364, 0.3195, 0.8058], ["O", 0.2683, 0.7711, 0.8], ["Sc", 0.7372, 0.1244, 0.7539], ["O", 0.7445, 0.6141, 0.7189], ["O", 0.1563, 0.3998, 0.539], ["Sc", 0.6105, 0.6085, 0.8144], ["Sc", 0.4256, 0.4347, 0.8564], ["O", 0.9677, 0.232, 0.5357], ["Al", 0.7476, 0.0616, 0.9004], ["O", 0.5726, 0.9829, 0.701], ["O", 0.3758, 0.8842, 0.5577], ["O", 0.7954, 0.61, 0.8136], ["Al", 0.5514, 0.1878, 0.9048], ["O", 0.4834, 0.7792, 0.9525], ["O", 0.1049, 0.9311, 0.8414], ["Sc", 0.67, 0.8456, 0.7303], ["Sc", 0.948, 0.0385, 0.5483], ["O", 0.5101, 0.1162, 0.56], ["Sc", 0.3976, 0.6734, 0.7549], ["Al", 0.144, 0.6346, 0.7073], ["Sc", 0.9777, 0.7755, 0.4978], ["O", 0.9015, 0.7472, 0.884], ["O", 0.3767, 0.0167, 0.6461], ["O", 0.0488, 0.6778, 0.553], ["Al", 0.9527, 0.7515, 0.5893], ["O", 0.1239, 0.138, 0.4489], ["O", 0.1386, 0.7958, 0.7132], ["Sc", 0.6534, 0.7098, 0.6009], ["O", 0.3936, 0.772, 0.6969], ["Sc", 0.8361, 0.3481, 0.9166], ["Sc", 0.3178, 0.4018, 0.5756], ["Sc", 0.996, 0.881, 0.8984], ["Sc", 0.1446, 0.1516, 0.7405], ["Sc", 0.8063, 0.3923, 0.8072], ["O", 0.7108, 0.2219, 0.8954], ["O", 0.6806, 0.2714, 0.4809], ["O", 0.0808, 0.7622, 0.9461], ["O", 0.812, 0.7612, 0.4723], ["Sc", 0.7972, 0.2375, 0.6504], ["O", 0.8925, 0.4285, 0.8641], ["O", 0.8384, 0.6424, 0.6067], ["O", 0.3766, 0.3776, 0.9848], ["O", 0.0167, 0.5664, 0.4736], ["O", 0.183, 0.7374, 0.4785], ["O", 0.7155, 0.2984, 0.5947], ["Sc", 0.5565, 0.628, 0.9107], ["O", 0.6568, 0.5078, 0.6296], ["O", 0.5976, 0.4957, 0.867], ["Al", 0.7992, 0.4744, 0.5983], ["O", 0.7656, 0.4722, 0.5426], ["O", 0.7702, 0.0824, 0.5369], ["Sc", 0.9551, 0.9996, 0.6685], ["O", 0.4152, 0.4252, 0.6323], ["O", 0.5749, 0.2128, 0.747], ["O", 0.9933, 0.9649, 0.4825], ["O", 0.8614, 0.8182, 0.7266], ["O", 0.1291, 0.1225, 0.9821], ["O", 0.646, 0.4372, 0.7739], ["O", 0.5554, 0.763, 0.7761], ["O", 0.7388, 0.0261, 0.9533], ["O", 0.9209, 0.3835, 0.619], ["Sc", 0.3182, 0.1666, 0.8312], ["O", 0.3188, 0.9948, 0.9549], ["Sc", 0.1593, 0.5772, 0.5197], ["Sc", 0.564, 0.9041, 0.8254], ["O", 0.586, 0.0253, 0.8864], ["O", 0.8882, 0.0266, 0.8766], ["Sc", 0.8479, 0.7112, 0.673], ["O", 0.2194, 0.5791, 0.7541], ["O", 0.146, 0.1827, 0.811], ["O", 0.2875, 0.8101, 0.8917], ["O", 0.3847, 0.9816, 0.8406], ["O", 0.4763, 0.5231, 0.7155], ["O", 0.3082, 0.2587, 0.47], ["Sc", 0.3332, 0.0501, 0.579], ["Al", 0.1745, 0.6363, 0.8041], ["O", 0.0922, 0.3211, 0.7098], ["O", 0.9622, 0.8291, 0.6386], ["O", 0.4834, 0.4426, 0.4744], ["Sc", 0.2483, 0.3682, 0.6751], ["O", 0.9601, 0.2753, 0.9537], ["O", 0.4652, 0.7168, 0.6169], ["Sc", 0.493, 0.1534, 0.6934], ["Sc", 0.4252, 0.9137, 0.9153], ["Sc", 0.0411, 0.2642, 0.5971], ["O", 0.5128, 0.3853, 0.5569], ["O", 0.9317, 0.12, 0.6185], ["O", 0.87, 0.3806, 0.4473]]}, "structure_after_r2scan": {"lattice_angstrom": [[10.88, 0.0, 0.0], [0.0, 10.88, 0.0], [0.0, 0.0, 31.481]], "sites_fractional": [["Si", 0.0206, 0.0278, 0.4353], ["Si", 0.2359, 0.2264, 0.4253], ["Si", 0.9686, 0.4848, 0.4335], ["Si", 0.256, 0.7802, 0.4371], ["Si", 0.4713, 0.9806, 0.4367], ["Si", 0.752, 0.2867, 0.434], ["Si", 0.5159, 0.5158, 0.4296], ["Si", 0.7305, 0.7175, 0.4328], ["Si", 0.1192, 0.3782, 0.3911], ["Si", 0.3757, 0.114, 0.3865], ["Si", 0.1211, 0.8822, 0.3902], ["Si", 0.3657, 0.6319, 0.3936], ["Si", 0.6207, 0.3801, 0.3852], ["Si", 0.8648, 0.1294, 0.3954], ["Si", 0.6196, 0.8714, 0.3947], ["Si", 0.8685, 0.6197, 0.3868], ["Si", 0.9951, 0.248, 0.3478], ["Si", 0.2469, 0.9961, 0.3439], ["Si", 0.9986, 0.7504, 0.3468], ["Si", 0.2486, 0.5013, 0.3477], ["Si", 0.4978, 0.2471, 0.3451], ["Si", 0.7472, 0.998, 0.3494], ["Si", 0.4972, 0.7498, 0.3478], ["Si", 0.7488, 0.4987, 0.3426], ["Si", 0.125, 0.125, 0.3024], ["Si", 0.375, 0.375, 0.3024], ["Si", 0.125, 0.625, 0.3024], ["Si", 0.375, 0.875, 0.3024], ["Si", 0.625, 0.125, 0.3024], ["Si", 0.875, 0.375, 0.3024], ["Si", 0.625, 0.625, 0.3024], ["Si", 0.875, 0.875, 0.3024], ["Si", 0.0, 0.0, 0.2592], ["Si", 0.25, 0.25, 0.2592], ["Si", 0.0, 0.5, 0.2592], ["Si", 0.25, 0.75, 0.2592], ["Si", 0.5, 0.0, 0.2592], ["Si", 0.75, 0.25, 0.2592], ["Si", 0.5, 0.5, 0.2592], ["Si", 0.75, 0.75, 0.2592], ["Si", 0.125, 0.375, 0.216], ["Si", 0.375, 0.125, 0.216], ["Si", 0.125, 0.875, 0.216], ["Si", 0.375, 0.625, 0.216], ["Si", 0.625, 0.375, 0.216], ["Si", 0.875, 0.125, 0.216], ["Si", 0.625, 0.875, 0.216], ["Si", 0.875, 0.625, 0.216], ["Si", 0.0, 0.25, 0.1728], ["Si", 0.25, 0.0, 0.1728], ["Si", 0.0, 0.75, 0.1728], ["Si", 0.25, 0.5, 0.1728], ["Si", 0.5, 0.25, 0.1728], ["Si", 0.75, 0.0, 0.1728], ["Si", 0.5, 0.75, 0.1728], ["Si", 0.75, 0.5, 0.1728], ["Si", 0.125, 0.125, 0.1296], ["Si", 0.375, 0.375, 0.1296], ["Si", 0.125, 0.625, 0.1296], ["Si", 0.375, 0.875, 0.1296], ["Si", 0.625, 0.125, 0.1296], ["Si", 0.875, 0.375, 0.1296], ["Si", 0.625, 0.625, 0.1296], ["Si", 0.875, 0.875, 0.1296], ["Si", 0.0045, 0.9971, 0.0861], ["Si", 0.2487, 0.2499, 0.088], ["Si", 0.9993, 0.5003, 0.0838], ["Si", 0.2516, 0.7503, 0.0856], ["Si", 0.5039, 0.9986, 0.0848], ["Si", 0.752, 0.2482, 0.0847], ["Si", 0.5017, 0.4998, 0.0868], ["Si", 0.7562, 0.7467, 0.0849], ["Si", 0.1245, 0.3681, 0.0428], ["Si", 0.3771, 0.1317, 0.045], ["Si", 0.1371, 0.8809, 0.0409], ["Si", 0.3753, 0.6231, 0.0431], ["Si", 0.6266, 0.3777, 0.0423], ["Si", 0.8818, 0.1215, 0.0422], ["Si", 0.6357, 0.8748, 0.0409], ["Si", 0.8842, 0.6305, 0.0364], ["Si", 0.0234, 0.224, 0.9975], ["Si", 0.2425, 0.0326, 0.9987], ["Si", 0.0056, 0.7781, 0.9938], ["Si", 0.2676, 0.4752, 0.0022], ["Si", 0.4764, 0.2748, 0.0014], ["Si", 0.7883, 0.9743, 0.998], ["Si", 0.5208, 0.7312, 0.002], ["Si", 0.727, 0.5237, 0.9989], ["O", 0.2414, 0.9938, 0.7535], ["Sc", 0.6621, 0.4332, 0.7098], ["O", 0.9875, 0.575, 0.7028], ["Sc", 0.5968, 0.5208, 0.5171], ["O", 0.8242, 0.3459, 0.6996], ["O", 0.3206, 0.2321, 0.5473], ["Al", 0.5682, 0.3714, 0.6106], ["Sc", 0.8725, 0.6355, 0.7594], ["O", 0.9927, 0.0285, 0.7654], ["O", 0.6156, 0.622, 0.9825], ["O", 0.3808, 0.5614, 0.9022], ["O", 0.8315, 0.2038, 0.7991], ["O", 0.3117, 0.5934, 0.5543], ["O", 0.627, 0.6109, 0.4502], ["O", 0.5636, 0.7541, 0.8648], ["O", 0.3504, 0.2594, 0.7141], ["Sc", 0.469, 0.2385, 0.5082], ["O", 0.194, 0.5341, 0.963], ["Al", 0.9625, 0.4128, 0.7181], ["Sc", 0.6128, 0.9936, 0.5401], ["O", 0.6006, 0.2799, 0.6588], ["Al", 0.251, 0.8725, 0.8438], ["Sc", 0.1616, 0.2242, 0.514], ["O", 0.5174, 0.0507, 0.4797], ["Sc", 0.214, 0.6412, 0.9142], ["O", 0.4261, 0.5412, 0.804], ["O", 0.2332, 0.5577, 0.6703], ["O", 0.7624, 0.4742, 0.9521], ["O", 0.6691, 0.9739, 0.7822], ["O", 0.1358, 0.5858, 0.8572], ["O", 0.6236, 0.8923, 0.5937], ["O", 0.14, 0.0858, 0.5573], ["O", 0.0194, 0.7006, 0.7947], ["O", 0.8991, 0.8813, 0.9787], ["O", 0.9278, 0.4508, 0.7713], ["Sc", 0.4123, 0.595, 0.6614], ["O", 0.8154, 0.0927, 0.6914], ["Al", 0.4031, 0.7267, 0.5628], ["Sc", 0.7861, 0.2759, 0.5316], ["Sc", 0.9734, 0.0957, 0.8236], ["O", 0.4145, 0.2457, 0.8815], ["Sc", 0.2594, 0.9251, 0.6954], ["O", 0.5539, 0.6815, 0.5431], ["Sc", 0.9385, 0.6018, 0.8526], ["O", 0.907, 0.8648, 0.5519], ["Sc", 0.0881, 0.872, 0.7703], ["O", 0.2008, 0.3082, 0.6205], ["O", 0.1173, 0.0481, 0.6855], ["Sc", 0.4568, 0.3677, 0.7602], ["Sc", 0.5125, 0.8881, 0.6463], ["O", 0.5299, 0.2068, 0.9602], ["O", 0.6631, 0.7731, 0.6657], ["O", 0.3657, 0.8783, 0.4504], ["O", 0.363, 0.307, 0.8073], ["O", 0.2588, 0.7687, 0.8012], ["Sc", 0.7378, 0.1232, 0.7502], ["O", 0.7461, 0.5873, 0.7148], ["O", 0.1478, 0.3979, 0.5425], ["Sc", 0.6022, 0.6043, 0.8163], ["Sc", 0.4175, 0.431, 0.8584], ["O", 0.9671, 0.2357, 0.5322], ["Al", 0.7392, 0.0603, 0.9015], ["O", 0.5688, 0.9884, 0.6994], ["O", 0.3658, 0.8835, 0.5604], ["O", 0.7867, 0.6057, 0.8143], ["Al", 0.5436, 0.1868, 0.9066], ["O", 0.4776, 0.7756, 0.9538], ["O", 0.0961, 0.9259, 0.8434], ["Sc", 0.6547, 0.8471, 0.73], ["Sc", 0.9472, 0.0442, 0.5465], ["O", 0.505, 0.1174, 0.5608], ["Sc", 0.3914, 0.668, 0.7551], ["Al", 0.1399, 0.6305, 0.7079], ["Sc", 0.976, 0.7792, 0.4978], ["O", 0.8942, 0.7425, 0.8848], ["O", 0.3719, 0.0183, 0.6465], ["O", 0.0436, 0.6797, 0.5535], ["Al", 0.9472, 0.7547, 0.5894], ["O", 0.1239, 0.1379, 0.4483], ["O", 0.1349, 0.792, 0.7138], ["Sc", 0.6467, 0.7088, 0.5997], ["O", 0.3924, 0.7706, 0.6988], ["Sc", 0.8311, 0.3439, 0.9183], ["Sc", 0.3157, 0.4023, 0.5756], ["Sc", 0.9863, 0.8769, 0.9003], ["Sc", 0.1331, 0.1448, 0.7419], ["Sc", 0.7996, 0.3849, 0.8093], ["O", 0.703, 0.2207, 0.8959], ["O", 0.6751, 0.2694, 0.4789], ["O", 0.0741, 0.7605, 0.9473], ["O", 0.8092, 0.7615, 0.4734], ["Sc", 0.7986, 0.2387, 0.6466], ["O", 0.8855, 0.4246, 0.8654], ["O", 0.832, 0.646, 0.6054], ["O", 0.3753, 0.3787, 0.986], ["O", 0.0153, 0.5609, 0.4744], ["O", 0.1792, 0.7373, 0.479], ["O", 0.7166, 0.3035, 0.5915], ["Sc", 0.5477, 0.627, 0.9122], ["O", 0.6491, 0.5135, 0.6234], ["O", 0.5882, 0.4931, 0.8691], ["Al", 0.7936, 0.4784, 0.5952], ["O", 0.7625, 0.4766, 0.5395], ["O", 0.7678, 0.0893, 0.5371], ["Sc", 0.9545, 0.0039, 0.663], ["O", 0.414, 0.4238, 0.6319], ["O", 0.5862, 0.23, 0.7405], ["O", 0.99, 0.9673, 0.4817], ["O", 0.8399, 0.8042, 0.7288], ["O", 0.1293, 0.123, 0.983], ["O", 0.6391, 0.4345, 0.7778], ["O", 0.5486, 0.7591, 0.7775], ["O", 0.7335, 0.026, 0.9545], ["O", 0.9164, 0.3924, 0.6181], ["Sc", 0.3065, 0.1623, 0.8353], ["O", 0.3183, 0.9951, 0.956], ["Sc", 0.1517, 0.5764, 0.5203], ["Sc", 0.5546, 0.9018, 0.8253], ["O", 0.5774, 0.024, 0.8879], ["O", 0.8786, 0.0221, 0.8776], ["Sc", 0.836, 0.7047, 0.6732], ["O", 0.2143, 0.5761, 0.7552], ["O", 0.1352, 0.177, 0.8134], ["O", 0.2811, 0.8081, 0.8931], ["O", 0.3757, 0.9788, 0.8416], ["O", 0.4725, 0.519, 0.717], ["O", 0.306, 0.2611, 0.4694], ["Sc", 0.3275, 0.0525, 0.5785], ["Al", 0.1661, 0.6331, 0.8047], ["O", 0.0918, 0.3179, 0.7118], ["O", 0.9556, 0.8271, 0.6397], ["O", 0.4796, 0.4449, 0.4734], ["Sc", 0.2457, 0.3665, 0.6759], ["O", 0.9576, 0.2717, 0.9546], ["O", 0.4587, 0.7175, 0.617], ["Sc", 0.4923, 0.1583, 0.6899], ["Sc", 0.4206, 0.9104, 0.916], ["Sc", 0.0404, 0.2832, 0.5928], ["O", 0.5087, 0.3863, 0.5552], ["O", 0.9354, 0.1286, 0.6151], ["O", 0.8664, 0.3792, 0.4485]]}, "definitions": "The barrier for holes is the channel's valence edge less the insulator's, and that for electrons is the insulator's conduction edge less the channel's. By our own rule, the glass's valence edge passes over one filled level for every 20 anions, which in oxides usually puts it 0.2 to 0.7 eV under the highest, and with nitrogen can put it further. Its conduction edge passes over up to as many empty levels that are spread over fewer than ten atoms.", "run_times": ["r²SCAN and HSE06 on the channel's crystal in our DFT code (8 atoms): 26 s on 16 vCPUs (Intel Xeon).", "melt, quench and vibrations of the glass with PET-MAD, 6 runs (110 atoms): 2,242 to 2,596 s each on 4 vCPUs (AMD EPYC).", "r²SCAN relaxation of the glass in our DFT code, 6 runs (110 atoms): 73 to 520 s each on 16 vCPUs (AMD EPYC, Intel Xeon).", "levels of the glass in our DFT code, once with HSE06 and twice with dielectric-dependent PBE0, 6 runs (110 atoms): 226 to 497 s each on 16 vCPUs (AMD EPYC, Intel Xeon).", "melt and quench of the insulator on the channel with PET-MAD, 10 runs (229 atoms): 603 to 1,257 s each on 16 vCPUs (AMD EPYC, Intel Xeon).", "r²SCAN relaxation of the stack in our DFT code, 10 runs (229 atoms): 97 to 356 s each on 16 vCPUs (AMD EPYC, Intel Xeon)."]}